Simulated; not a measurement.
{"material": "amorphous SiO₂/largely crystalline HfO₂ with an oxide layer of 75% La and 25% Mg", "family": "dipole layers between amorphous silica and largely crystalline hafnia", "design": {"dopant": "La", "codopant": "Mg", "share": 25}, "added_cations_1e14_per_cm2": {"La": 5.44, "Mg": 1.81}, "method": "Learned potentials made this structure. NEP89 quenched the two films, and PET-MAD relaxed them, and then, with every mass set to 25 u, melted the middle of the stack at 5000 K, held it at 3200 K for 4.5 ps, cooled it to 1400 K in 9 ps and then to 100 K, and relaxed it. r²SCAN at 500 eV (PAW, Γ point, dipole correction) then relaxed it for up to 12 steps, towards 0.12 eV/Å. Atoms tagged 0 stayed where the potentials put them, and those tagged 2 moved as one body. The undoped stacks' and crystalline oxides' values were calculated beforehand in the DFT code, with the same PAW files. A threshold shift is the vacuum step of a blank, which is the same stack with a layer of HfO₂, less this stack's.", "check_against_measurements": "This method missed its check: for six elements, differences between mean shifts were 0.32 V off, where 0.25 was allowed and predicting no change gives 0.44. That supports a large change's direction, and not its size. The other quantities are unchecked.", "limits": "There is no silicon channel, gate metal or fixed charge, and the layer was put at the interface by hand. The potentials have no explicit long-range electrostatics. PET-MAD's energies favour large dipoles more than r²SCAN's do, so it probably exaggerates differences between layers. The slab's free faces can set its gap. The melt's height is fixed by an assumed volume for each oxide, which the added thickness mostly repeats.", "note": "This is one small glass. Its step scatters from glass to glass by 0.6 to 1.2 V, depending on the layer, so only the mean of many is a prediction. A state's shares are as the DFT code divides it among the atoms, and another division would give other shares.", "zero_of_the_shifts": "The blank only adds HfO₂ to HfO₂, which should shift nothing, yet its vacuum step lies 0.26 ± 0.05 V from that of the stack with no layer, for an unknown cause. So the zero of these shifts is unsure by about that much, and those from the blank were mostly more negative than the measured ones.", "threshold_shift_of_all_cells_V": {"mean": -0.544, "standard_error": 0.069, "cells": 126, "mean_from_the_stack_with_no_layer": -0.279}, "r2SCAN": {"vacuum_step_hafnia_less_silica_eV": -0.795, "slab_gap_eV": 4.193, "highest_filled_state_shares": {"O": 0.93, "Si": 0.0, "Hf": 0.02, "La": 0.04, "Mg": 0.01}, "lowest_empty_state_shares": {"O": 0.39, "Si": 0.0, "Hf": 0.61, "La": 0.0, "Mg": 0.0}, "threshold_shift_V": -0.544, "largest_force_left_eV_per_angstrom": 0.095, "dopants": {"La": {"effective_coordination_number": 5.75, "oxygen_bond_angstrom": 2.46, "share_of_its_oxygens_on_Si": 0.48, "share_of_its_oxygens_on_Hf": 0.72}, "Mg": {"effective_coordination_number": 5.24, "oxygen_bond_angstrom": 2.06, "share_of_its_oxygens_on_Si": 0.1, "share_of_its_oxygens_on_Hf": 1.0}}, "Si_O_Si_bridges": 41, "oxygens_on_one_Si": 14, "O_O_bonds": 0}, "structure_from_the_learned_potentials": {"cell_angstrom": [10.5, 10.5, 29.0], "elements": "O Si O O O O Si O O O Si O O O Si O O Si O Si O Si O O O Si O Si Si O Si Si O O O O Si O O O O O Si O O O O O Si Si Si Si O O O O O O O O Si O O Si Si Si O O Si O Si O Hf O O O Hf Hf Hf O O O Hf Hf O O O Hf Hf O O Hf O O O O Hf O O Hf Hf Hf O O O O O O Hf O Hf O O O O O Hf O Hf Hf O Hf O Hf O O O O O O Hf O Hf O O O O O Hf Hf O O O O O O La O O Mg La La La O Mg O La La O O O O O", "tags": "1010111101100101101110101000101111011100001000010010101001000001011011002222222111221221121211111221122211222111212121212121212122112212121112111111111111111111111", "positions_angstrom": [[10.497, 7.555, 12.232], [9.276, 6.598, 8.761], [10.011, 0.112, 12.531], [2.996, 5.014, 5.044], [1.976, 1.075, 13.521], [4.955, 6.268, 12.58], [10.071, 6.166, 11.542], [9.364, 4.13, 18.358], [1.563, 6.036, 6.775], [8.921, 6.432, 10.362], [9.692, 1.14, 11.347], [9.256, 2.443, 7.328], [2.486, 1.594, 8.768], [9.231, 2.649, 16.444], [8.118, 1.306, 7.217], [8.392, 0.29, 10.69], [4.679, 8.005, 10.616], [5.619, 5.34, 8.315], [5.836, 10.304, 10.28], [4.356, 9.587, 10.351], [0.668, 5.252, 10.853], [3.418, 9.474, 7.298], [9.522, 5.327, 12.819], [8.483, 7.932, 8.242], [3.491, 9.475, 14.159], [4.455, 5.193, 5.746], [5.246, 6.572, 5.384], [1.819, 4.564, 6.111], [3.319, 0.242, 13.17], [4.248, 5.209, 7.404], [8.109, 5.326, 13.636], [1.405, 2.487, 9.58], [2.272, 4.658, 12.947], [9.089, 2.562, 11.867], [0.328, 7.123, 8.707], [5.43, 7.072, 15.235], [9.839, 3.972, 15.68], [2.269, 3.283, 10.69], [0.644, 3.569, 8.615], [4.739, 2.2, 7.461], [10.146, 8.079, 6.333], [4.772, 8.794, 6.722], [4.552, 6.092, 14.175], [6.522, 4.073, 7.796], [7.016, 1.912, 6.183], [3.622, 9.763, 8.9], [6.17, 6.789, 7.842], [6.643, 2.212, 11.106], [5.922, 2.996, 6.705], [5.887, 7.631, 6.469], [6.969, 0.937, 10.149], [8.675, 8.676, 6.817], [8.505, 4.744, 15.105], [8.685, 10.321, 6.866], [0.332, 1.466, 10.26], [0.257, 4.085, 6.008], [2.465, 3.141, 6.632], [3.106, 6.798, 14.576], [2.119, 8.528, 7.151], [7.323, 1.287, 8.632], [10.026, 3.853, 7.461], [3.101, 0.407, 6.565], [5.366, 3.873, 5.444], [4.592, 6.425, 10.999], [0.922, 7.451, 7.214], [7.534, 2.724, 12.399], [7.202, 4.262, 12.791], [9.201, 5.213, 7.862], [2.117, 4.754, 11.368], [5.486, 5.515, 9.932], [3.167, 1.871, 7.313], [7.318, 8.254, 5.979], [9.745, 2.318, 22.427], [8.39, 9.321, 23.887], [3.139, 5.817, 23.897], [8.39, 5.817, 23.889], [9.758, 5.816, 22.42], [7.088, 4.065, 23.526], [9.758, 9.319, 22.418], [9.627, 5.774, 20.3], [0.886, 1.172, 16.772], [6.638, 3.567, 18.653], [1.843, 7.567, 23.527], [7.095, 7.568, 23.518], [1.314, 3.737, 18.941], [8.331, 0.581, 21.937], [5.94, 2.32, 23.955], [0.019, 2.24, 18.308], [8.365, 7.574, 19.629], [3.082, 4.06, 21.946], [3.973, 0.533, 18.155], [1.835, 0.569, 23.534], [5.509, 9.562, 16.164], [4.418, 9.348, 20.317], [7.391, 7.496, 17.213], [7.085, 9.077, 19.515], [6.113, 0.618, 14.754], [0.688, 2.318, 23.956], [5.61, 4.065, 22.142], [5.118, 2.246, 18.165], [3.088, 4.252, 19.722], [4.506, 5.818, 22.424], [0.362, 4.065, 22.144], [5.95, 5.823, 23.947], [2.034, 9.046, 19.508], [7.132, 5.986, 19.557], [3.094, 7.57, 21.942], [5.609, 0.572, 22.142], [4.493, 2.319, 22.433], [4.034, 2.358, 20.164], [2.966, 0.384, 19.855], [4.345, 5.8, 20.288], [5.951, 9.316, 23.948], [9.881, 7.398, 18.254], [5.62, 7.569, 22.13], [9.158, 2.298, 20.225], [7.088, 0.57, 23.526], [4.499, 1.304, 13.647], [4.505, 9.319, 22.426], [3.793, 8.392, 15.794], [3.131, 2.32, 23.915], [3.413, 7.608, 19.728], [8.332, 4.059, 21.938], [8.101, 4.188, 19.852], [0.698, 5.821, 23.951], [6.586, 0.931, 18.735], [3.139, 9.321, 23.898], [5.869, 1.971, 16.313], [0.362, 0.572, 22.143], [3.08, 0.581, 21.948], [7.375, 8.417, 15.452], [1.809, 8.417, 16.254], [1.837, 4.065, 23.533], [8.382, 2.32, 23.906], [4.341, 7.768, 17.915], [0.372, 7.568, 22.134], [9.18, 0.627, 18.212], [8.345, 7.57, 21.933], [8.148, 0.309, 19.88], [0.252, 5.601, 18.497], [9.53, 9.31, 20.285], [0.698, 9.315, 23.95], [9.392, 8.58, 14.8], [6.707, 9.448, 13.685], [0.352, 3.269, 14.635], [3.11, 5.865, 10.737], [0.691, 7.097, 14.653], [4.624, 4.602, 14.738], [7.896, 0.011, 15.786], [7.728, 1.487, 17.076], [8.424, 8.799, 12.359], [0.48, 9.492, 17.937], [10.183, 0.901, 14.8], [1.183, 1.043, 19.419], [5.542, 9.591, 18.318], [4.039, 4.003, 17.983], [5.888, 5.762, 17.544], [2.81, 3.126, 14.498], [2.05, 6.144, 19.222], [7.427, 1.772, 13.684], [0.242, 5.184, 16.4], [3.533, 10.254, 11.591], [7.631, 6.846, 13.78]]}, "structure_after_r2SCAN": {"cell_angstrom": [10.5, 10.5, 29.0], "elements": "O Si O O O O Si O O O Si O O O Si O O Si O Si O Si O O O Si O Si Si O Si Si O O O O Si O O O O O Si O O O O O Si Si Si Si O O O O O O O O Si O O Si Si Si O O Si O Si O Hf O O O Hf Hf Hf O O O Hf Hf O O O Hf Hf O O Hf O O O O Hf O O Hf Hf Hf O O O O O O Hf O Hf O O O O O Hf O Hf Hf O Hf O Hf O O O O O O Hf O Hf O O O O O Hf Hf O O O O O O La O O Mg La La La O Mg O La La O O O O O", "tags": "1010111101100101101110101000101111011100001000010010101001000001011011002222222111221221121211111221122211222111212121212121212122112212121112111111111111111111111", "positions_angstrom": [[10.526, 7.354, 12.193], [9.276, 6.598, 8.761], [10.034, -0.041, 12.318], [2.996, 5.014, 5.044], [2.005, 0.795, 13.488], [5.036, 6.065, 12.487], [10.062, 6.007, 11.461], [9.405, 3.826, 17.973], [1.563, 6.036, 6.775], [8.89, 6.41, 10.34], [9.629, 1.007, 11.184], [9.256, 2.443, 7.328], [2.486, 1.594, 8.768], [9.223, 2.335, 16.124], [8.118, 1.306, 7.217], [8.35, 0.114, 10.562], [4.566, 7.845, 10.548], [5.619, 5.34, 8.315], [5.866, 10.07, 10.178], [4.359, 9.441, 10.307], [0.67, 5.184, 10.704], [3.418, 9.474, 7.298], [9.484, 5.066, 12.625], [8.483, 7.932, 8.242], [4.025, 9.623, 14.131], [4.455, 5.193, 5.746], [5.246, 6.572, 5.384], [1.819, 4.564, 6.111], [3.435, 0.224, 13.059], [4.248, 5.209, 7.404], [8.106, 5.114, 13.485], [1.346, 2.425, 9.563], [2.068, 4.669, 12.979], [8.972, 2.404, 11.671], [0.328, 7.123, 8.707], [5.506, 6.823, 15.089], [9.84, 3.633, 15.34], [2.12, 3.117, 10.804], [0.644, 3.569, 8.615], [4.739, 2.2, 7.461], [10.146, 8.079, 6.333], [4.772, 8.794, 6.722], [4.554, 5.926, 14.046], [6.522, 4.073, 7.796], [7.016, 1.912, 6.183], [3.622, 9.763, 8.9], [6.17, 6.789, 7.842], [6.506, 2.018, 11.035], [5.922, 2.996, 6.705], [5.887, 7.631, 6.469], [6.92, 0.78, 10.086], [8.675, 8.676, 6.817], [8.531, 4.553, 14.957], [8.685, 10.321, 6.866], [0.24, 1.348, 10.068], [0.257, 4.085, 6.008], [2.465, 3.141, 6.632], [3.2, 6.836, 14.272], [2.119, 8.528, 7.151], [7.323, 1.287, 8.632], [10.026, 3.853, 7.461], [3.101, 0.407, 6.565], [5.366, 3.873, 5.444], [4.567, 6.272, 10.959], [0.922, 7.451, 7.214], [7.444, 2.508, 12.298], [7.133, 4.044, 12.734], [9.201, 5.213, 7.862], [2.034, 4.634, 11.389], [5.524, 5.44, 9.914], [3.167, 1.871, 7.313], [7.318, 8.254, 5.979], [9.804, 1.972, 22.036], [8.45, 8.975, 23.497], [3.199, 5.471, 23.507], [8.449, 5.471, 23.498], [9.817, 5.47, 22.03], [7.148, 3.719, 23.136], [9.817, 8.972, 22.028], [9.684, 5.465, 19.894], [1.103, 1.208, 16.384], [6.693, 3.235, 18.26], [1.902, 7.221, 23.137], [7.154, 7.222, 23.128], [1.333, 3.413, 18.711], [8.391, 0.235, 21.546], [6.0, 1.973, 23.565], [0.088, 1.965, 17.937], [8.39, 7.238, 19.087], [3.141, 3.714, 21.556], [4.008, 0.174, 17.792], [1.895, 0.223, 23.144], [5.694, 9.254, 16.049], [4.472, 9.017, 19.935], [7.521, 7.215, 17.056], [7.151, 8.772, 19.24], [5.99, 0.29, 14.492], [0.747, 1.972, 23.566], [5.67, 3.719, 21.752], [5.148, 1.901, 17.858], [3.136, 3.919, 19.375], [4.565, 5.472, 22.034], [0.421, 3.719, 21.753], [6.009, 5.477, 23.556], [2.07, 8.704, 19.196], [7.183, 5.637, 19.209], [3.154, 7.224, 21.552], [5.669, 0.226, 21.752], [4.553, 1.973, 22.043], [4.078, 2.007, 19.809], [2.994, 0.046, 19.49], [4.413, 5.461, 19.897], [6.01, 8.97, 23.558], [10.05, 7.049, 17.79], [5.68, 7.223, 21.74], [9.218, 1.969, 19.849], [7.148, 0.224, 23.135], [4.51, 1.41, 13.389], [4.564, 8.973, 22.036], [3.922, 8.238, 15.633], [3.191, 1.974, 23.525], [3.441, 7.268, 19.392], [8.392, 3.712, 21.548], [8.153, 3.857, 19.469], [0.758, 5.475, 23.56], [6.645, 0.631, 18.452], [3.198, 8.974, 23.508], [5.843, 1.65, 16.017], [0.421, 0.226, 21.753], [3.14, 0.235, 21.557], [7.472, 8.199, 15.278], [1.918, 8.35, 15.92], [1.896, 3.719, 23.143], [8.441, 1.973, 23.516], [4.372, 7.447, 17.595], [0.432, 7.222, 21.743], [9.267, 0.316, 17.79], [8.404, 7.224, 21.543], [8.262, -0.02, 19.498], [0.328, 5.253, 18.157], [9.607, 8.946, 19.85], [0.757, 8.969, 23.559], [9.508, 8.384, 14.708], [6.756, 9.135, 13.469], [0.173, 2.913, 14.166], [3.128, 5.619, 10.723], [0.775, 6.837, 14.467], [4.444, 4.478, 14.698], [7.887, -0.236, 15.487], [7.72, 1.225, 16.753], [8.443, 8.615, 12.149], [0.535, 9.189, 17.623], [10.164, 0.539, 14.612], [1.22, 0.683, 19.018], [5.611, 9.298, 18.119], [4.052, 3.642, 17.631], [5.866, 5.41, 17.238], [2.615, 2.917, 14.498], [2.145, 5.794, 18.809], [7.387, 1.466, 13.503], [0.436, 4.695, 16.047], [3.559, 10.113, 11.538], [7.705, 6.651, 13.625]]}, "run_times": ["melt and quench of 2 cells with the learned potential PET-MAD, 64 runs (163 atoms): 2,056 to 5,463 s each on 4 vCPUs (AMD EPYC, Intel Xeon).", "r²SCAN relaxation, 126 runs (163 atoms): 130 to 1,142 s each on 16 vCPUs (AMD EPYC, Intel Xeon).", "HSE06 single point, 4 runs (163 atoms): 418 to 1,018 s each on 16 vCPUs (AMD EPYC, Intel Xeon)."]}